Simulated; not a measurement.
{"formula": "Ag3MgF7", "space_group": "C2/m", "property": "dielectric response", "method": {"name": "r²SCAN finite displacements for the vibrations and the Born charges, by forces and Berry phases, and HSE06 perturbation theory for the electronic permittivity, at 0 K, in its magnetic order and averaged over that order's domains", "program": "dft", "known_error": "In our tests of this method on magnetic insulators in which HSE06 gave a value, most of them with a U, the electronic permittivity was typically 5% from the measured one (12 crystals, whose mean errors reached 10%), and the static one typically 7% (15, many measured at room temperature, whose mean errors reached 21%), but no tested crystal had a moment on a 4d or 5d metal."}, "notes": ["Perturbation theory here doesn't take r²SCAN with spin, so the electronic permittivity is HSE06's, on the same structure.", "The indices and the reflectance, at normal incidence, hold well below the gap and above the vibrations, and the polarisability is by Clausius and Mossotti's relation. A single permittivity is a mean over directions, and the single index and the reflectance follow from the mean electronic permittivity. The principal indices are listed lowest first, and the birefringence is their spread.", "Tensors have x along a and y in the plane of a and b, and a Born tensor is that of the atom at its site's listed position, with a row for each direction of the field. An element's sites are numbered in the structure's order.", "The listed frequencies are harmonic, at Γ and transverse, with each degenerate set given once. Stability away from Γ wasn't calculated.", "The remaining notes are on the crystal's structure and ground state.", "r²SCAN can choose the wrong magnetic order, or give one to a crystal that really has none."], "caution": "Some of these results are doubtful; see the notes after them.", "structure": {"cell": {"a": 7.498, "b": 7.769, "c": 5.498, "beta": 113.63}, "sites": [["Ag", "2a", 0, 0, 0], ["Ag", "4h", 0, 0.2765, 0.5], ["Mg", "2b", 0, 0.5, 0], ["F", "2c", 0, 0, 0.5], ["F", "4i", 0.3342, 0, 0.2029], ["F", "8j", 0.1381, 0.3042, 0.2402]], "relaxed_in": "r²SCAN", "starting_structure": "a calculated one from the Alexandria database"}, "values": {"static_permittivity": null, "electronic_permittivity": 3.21, "ionic_permittivity": null, "refractive_index": 1.79, "principal_refractive_indices": [1.674, 1.809, 1.885], "birefringence": 0.21, "reflectance_below_the_gap": 0.08, "electronic_polarisability_Å3_per_formula_unit": 14.9, "static_permittivity_tensor": null, "electronic_permittivity_tensor": [[3.04, 0, -0.23], [0, 3.55, 0], [-0.23, 0, 3.04]], "born_charges_e": [{"site": "Ag1", "mean": 1.46, "tensor": [[0.93, 0, 0.21], [0, 1.69, 0], [-0.14, 0, 1.75]]}, {"site": "Ag2", "mean": 2.46, "tensor": [[2.07, 0, 0.01], [0, 2.84, 0], [-0.69, 0, 2.46]]}, {"site": "Mg", "mean": 2.24, "tensor": [[1.28, 0, -0.44], [0, 2.62, 0], [-0.46, 0, 2.81]]}, {"site": "F1", "mean": -1.35, "tensor": [[-0.66, 0, -0.14], [0, -2.24, 0], [0, 0, -1.15]]}, {"site": "F2", "mean": -1.44, "tensor": [[-0.63, 0, -0.55], [0, -1.91, 0], [0.28, 0, -1.79]]}, {"site": "F3", "mean": -1.09, "tensor": [[-1.11, 0.01, 0.36], [-0.51, -0.98, 0.32], [0.35, 0.21, -1.19]]}], "infrared_active_frequencies_cm-1": [18, 59, 60, 89, 115, 156, 173, 186, 210, 212, 292, 308, 324, 358, 387, 405, 415, 461], "permittivity_that_each_adds": null, "other_optical_frequencies_cm-1": [52, 98, 123, 148, 207, 214, 235, 285, 321, 354, 407, 414], "highest_polar_longitudinal_frequency_cm-1": 532}, "ground_state": {"method": "r²SCAN", "program": "dft", "energy_above_hull_meV_per_atom": 74, "magnetic_order": "antiferromagnetic"}, "notes_on_the_results": {"notes": ["The static permittivity is too unsure to count as a result. A polar vibration, at 18 cm⁻¹, is too near zero to tell whether the crystal would distort, since for such a vibration a real frequency under 28 cm⁻¹ can't be told from an imaginary one. As calculated, the static permittivity would be 12.7 along b, and from 6.08 to 183 in the plane of a and c, with a mean of 67.1. The polar vibrations' mean frequency, weighted by what each adds and taken over inverse squares, is only roughly 19 cm⁻¹.", "The lowest optical vibration's kinetic energy is 78% F and 22% Ag, and the highest one's 52% Mg and 46% F.", "Where the gap without exact exchange is narrow or closed, as it is here, HSE06's electronic permittivity can be far off.", "Whether it has a gap depends on its magnetic state, since it is a metal in at least one other that was tried.", "The structure's symmetry forbids piezoelectricity.", "For comparison, the crystal was relaxed again and calculated wholly in PBEsol, with a U of 5 eV on Ag. Its volume there is 1.4% larger, and its space group is Cm. Its gap on the k-mesh is then 1.38 eV. That gives a mean electronic permittivity of 3.82 and a static one of 13.0, with the lowest vibration at 54 cm⁻¹. That relaxation, and any run in PBEsol with phonons or Berry phases, count in this record's times, but not in its values.", "The remaining notes are on the crystal's structure and ground state.", "The crystal's relaxation began in space group Cm with 11 atoms in the primitive cell, and ended within 0.03 Å of the higher symmetry of space group C2/m.", "Started from a learned potential's guess instead, DFT relaxes the crystal into another form, with space group P-1 and 13.52 Å³ per atom, which is 5 meV per atom lower, and which the energy above the hull doesn't count.", "Without a U, the gap in r²SCAN of a compound with moments on an open d shell can be several times too narrow."]}, "run_times": {"this_property": ["r²SCAN finite-difference Γ-point phonons with their ground state, 2 runs (11 atoms, spin-polarised): 17 min (245 k-points) and 61 min (1,053 k-points) on 16 vCPUs (Intel Xeon).", "r²SCAN single point with Berry-phase polarisation, 39 runs (11 atoms, 7×7×7 k-mesh, spin-polarised): 16 to 64 s each on 16 vCPUs, summing to 26 min.", "HSE06 single point (11 atoms, 60 k-points, spin-polarised): 44 s on 16 vCPUs (Intel Xeon).", "HSE06 DFPT permittivity and Born charges with their ground state (11 atoms, 60 k-points, further k-points of its own for the field's response, spin-polarised): 12 min on 32 vCPUs (Intel Xeon).", "PBEsol+U single point, 4 runs (11 atoms, spin-polarised): from 10 s (36 k-points, light settings) to 16 s (60 k-points) on 4 vCPUs (AMD EPYC), summing to 51 s.", "PBEsol+U single point (11 atoms, 245 k-points, spin-polarised): 23 s on 16 vCPUs (AMD EPYC).", "PBEsol+U search for the lowest filling of the orbitals, 2 runs (11 atoms, 18 k-points, spin-polarised, light settings): 8 to 9 s each on 4 vCPUs (AMD EPYC).", "PBEsol+U relaxation (11 atoms, 60 k-points, spin-polarised, 11 steps): 18 s on 16 vCPUs (AMD EPYC).", "PBEsol+U single point with band energies, 3 runs (11 atoms, 245 k-points, spin-polarised): from 17 s (bands at 70 k-points) to 34 s (bands at 217 k-points) on 16 vCPUs (AMD EPYC), summing to 71 s.", "PBEsol+U DFPT Γ-point phonons, permittivity and Born charges with their ground state (11 atoms, 144 k-points, further k-points of its own for the field's response, spin-polarised): 2.7 min on 16 vCPUs (Intel Xeon).", "Together these used 36 vCPU-hours."]}}